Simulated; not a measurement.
{"fragment": "Si3H8", "formula": "Si3H8", "covered_by": "Si*, 12 in the cell, or 8.8 a nm²", "face": "C54-TiSi₂(111)", "about": "Part of a network of reactions for the thermal atomic layer deposition of TiSi2 on itself. The slab was cut from the crystal at rev-vdW-DF2's lattice (a = 4.805, b = 8.267, c = 8.541 Å), and is 6.9 Å thick, with its lowest 42% of atoms held and Si outermost. In rev-vdW-DF2 it had the lowest surface energy of 26 endings of 9 low-index faces that aren't polar, each in its smallest cell, at chemical potentials midway between those of the film's equilibria with its two neighbouring solids. In rev-vdW-DF2's tests of this slab with Cl, CO and an adatom, a finer k-mesh than the energies' moved an energy of adsorption by up to 0.01 eV (1.1%), a wider cell (where the site was the same) by 0.006 eV (0.5%), and more held layers by 0.04 eV (3.5%), where the percentages are of those energies' mean size. The film is taken to be this form of the crystal, though it may grow in another, or be amorphous.", "method": "Plane-wave PAW DFT in our DFT code. rev-vdW-DF2 made the structures and vibrations, from starts that learned potentials proposed, and r²SCAN+rVV10, optB88-vdW and RPBE are single points on those structures. optB88-vdW is close kin to rev-vdW-DF2, so their agreement shows little. RPBE has no dispersion, so it binds large fragments too weakly, to the slab and to each other. A star marks what is adsorbed. Energies are electronic, with no zero-point energy unless they say so. PET-MAD ran with D3 dispersion. The slab is Ti24Si48, with its lowest 30 atoms held, in a cell of 1.36 nm² by 27.5 Å, with a dipole correction. Its k-mesh is 2×2 shifted for structures and 3×3 for energies, which are extrapolated from a Gaussian smearing of 0.2 eV. Each energy had a search for lower electronic states. rev-vdW-DF2's also tested for a magnet, and the other methods have spin only where it found one. In a bond or a structure the slab's atoms are marked (s) and the layer's (l), and z is from the slab's highest atom under the layer alone. Atoms count as bonded within 1.22 times the sum of their covalent radii plus 0.1 Å, and hollows of different stacking aren't told apart. Wavenumbers are with the slab held still, so by the reduced mass the stretch of a bond to one of its atoms is too low, by up to about half where that atom is much the lighter. The layer is held still too, so the stretch of a heavy atom's bond to one of its light atoms can be several times too low. The layer serves as the surface. Its atoms stay near their places in the lowest arrangement found in which all touch the slab, and none of the slab's moves by over about 1.8 Å. Each energy is taken against that layer alone. Whatever the equation names is added to the whole layer. Whether such a layer would form, or last at a process's temperature, isn't tested here.", "the_layer_alone_in_rev-vdW-DF2": {"copies_by_their_bonds": {"Si to 4 Si and 2 Ti": 6, "Si to 2 Si and 1 Ti": 6}, "contacts_of_bonding_length_between_copies": {"Si–Si": 12}, "it_rebuilds_the_face": "It moves atoms of the slab by up to about 1.2 Å."}, "known_errors": ["Against 9 binding energies of H, O and small molecules on Ru, Rh and Ir, derived from measurements, the mean absolute error was 0.33 eV (29% of the mean size) in rev-vdW-DF2, 0.49 (43%) in r²SCAN+rVV10, 0.33 (29%) in optB88-vdW and 0.29 (25%) in RPBE. In rev-vdW-DF2, all of them were too strong. RPBE's error is mostly that of NH₃ and two alkanes, which it binds too weakly or not at all. In rev-vdW-DF2, 7 differences between them of over 0.2 eV (0.61 on average) were 25% off, and 100% had the right sign. So rev-vdW-DF2 missed our pass mark (0.2 eV and 25%, with differences under 50% off and 85% right in sign). Trends between faces are barely tested. No measured case had a halogen, a precursor or a large ligand, or was on Mo or a compound.", "That check is of clean faces. Among spectators only two values were checked, water's binding among O on Ru and CO's barrier to burning among O on Rh (with 0.44 of a layer, against the measured 0.5), and the mean absolute error was 0.18 eV (20% of the mean size) in rev-vdW-DF2, 0.33 (37%) in r²SCAN+rVV10, 0.18 (21%) in optB88-vdW and 0.27 (30%) in RPBE. These are too few for a pass.", "A lower arrangement may exist. A fragment that is no step's reactant has seldom had such a start.", "Of 161 random states and tops on covered faces, a search twice as long from another seed found one lower by over 0.1 eV for 29 (18%), by 1.12 eV at most, and only a higher one for 25. It found one for 1 of the 2 that had none.", "In 14 random cases with no spin in the narrower cells, VASP's r²SCAN+rVV10 gave the saddles' heights over their two ends within 0.008 eV of this program's on average (1.0% of their mean size), and 0.04 eV at worst."], "search": "The learned potential PET-MAD relaxed 112 starts, and then 64 changes to the lowest. The starts brought the free molecule down onto the layer, so a lower form may lie behind a barrier. Another learned potential relaxed the lowest again, with more starts. DFT relaxed 5 of the proposed structures.", "reaction": "Si3H8(g) → Si3H8*", "its_energy_eV": {"covered": {"rev-vdW-DF2": -0.51, "r²SCAN+rVV10": -0.47, "optB88-vdW": -0.62, "RPBE": 0.34, "range": "0.96 eV, 198% of their mean size (0.15 eV without RPBE)", "signs": "differ, but only by RPBE's"}, "clean": {"rev-vdW-DF2": -0.8, "r²SCAN+rVV10": -0.82, "optB88-vdW": -0.7, "RPBE": 0.42}}, "rise_from_the_clean_face_eV": {"rev-vdW-DF2": 0.29, "r²SCAN+rVV10": 0.35, "optB88-vdW": 0.08, "RPBE": -0.09, "range": "0.44 eV, 217% of their mean size (0.27 eV without RPBE)", "signs": "differ, but only by RPBE's"}, "in_rev-vdW-DF2": {"bonded": "no bond to the slab", "bonded_on_the_clean_face": "Si to 1 Si and 1 Ti; H to 1 Si and 1 Ti; H to 1 Ti", "bonds_to_the_slab_Å": "none, and the nearest contact is 2.92 Å", "own_bonds_Å": {"Si1–H2": 1.5, "Si1–H3": 1.5, "Si1–H4": 1.5, "Si1–Si5": 2.35, "Si5–H6": 1.5, "Si5–H7": 1.5, "Si5–Si8": 2.35, "Si8–H9": 1.5, "Si8–H10": 1.5, "Si8–H11": 1.5}, "bader_charge_e": -0.06, "bader_charges_e": {"Si1": 1.93, "Si5": 1.28, "Si8": 1.93}, "work_function_eV": {"the_layer_alone": 5.03, "with_it": 4.98}, "wavenumbers_cm-1": "31 36 50 53 69 89 109 137 196 308 366 411 422 448 537 563 677 680 829 848 889 899 905 907 913 2120 2124 2125 2133 2139 2144 2146 2150", "structure_Å": "Si1 0.00 0.00 4.01; H2 -0.36 0.11 2.56; H3 -1.10 0.62 4.81; H4 0.10 -1.45 4.36; Si5 2.01 1.12 4.51; H6 3.17 0.48 3.83; H7 2.22 0.99 5.99; Si8 1.96 3.42 4.01; H9 3.12 4.12 4.64; H10 0.69 4.04 4.50; H11 2.04 3.64 2.53"}, "notes": ["Si3H8* is bound differently on the clean face (Si to 1 Si and 1 Ti; H to 1 Si and 1 Ti; H to 1 Ti), so the two faces' values are of unlike states."], "doubts": ["Some of these results are doubtful; see the notes after them."], "notes_on_the_results": {"doubts": ["In rev-vdW-DF2 2 of 5 starts of Si3H8* on the clean face didn't stay as they were. The lowest of those became SiH3SiHSiH3* + H*, 0.03 eV above the given state, which may be short-lived.", "On PET-MAD 20 of 112 starts of Si3H8* on the clean face broke up, so it may split as it lands. Its state is only the lowest that stayed whole."]}, "run_times": ["a search for a fragment's layers with the learned potential PET-MAD (102 atoms): 2,171 s on 16 vCPUs (AMD EPYC).", "anneals by molecular dynamics, and relaxations with a learned potential, and not DFT (84 atoms): 143 s on one shared H100.", "relaxations with a learned potential, and not DFT, 2 runs (84 to 95 atoms): 1 to 24 s each on one shared H100.", "rev-vdW-DF2 relaxation of a slab in our DFT code, 7 runs (84 to 95 atoms): 62 to 390 s each on 16 vCPUs (AMD EPYC, Intel Xeon).", "rev-vdW-DF2 single point on a slab in our DFT code, with a search for lower electronic states, 4 runs (84 to 95 atoms): 19 to 460 s each on 16 vCPUs (AMD EPYC, Intel Xeon).", "a search for a fragment's poses with the learned potential PET-MAD (95 atoms): 674 s on 16 vCPUs (AMD EPYC).", "r²SCAN+rVV10 single point on a slab in our DFT code, with a search for lower electronic states, 2 runs (84 to 95 atoms): 131 to 252 s each on 16 vCPUs (AMD EPYC, Intel Xeon).", "optB88-vdW single point on a slab in our DFT code, with a search for lower electronic states, 2 runs (84 to 95 atoms): 48 to 95 s each on 16 vCPUs (AMD EPYC, Intel Xeon).", "RPBE single point on a slab in our DFT code, with a search for lower electronic states, 2 runs (84 to 95 atoms): 44 to 47 s each on 16 vCPUs (Intel Xeon).", "rev-vdW-DF2 force constants of an adsorbate by finite differences in our DFT code, 2 runs (95 atoms): 465 to 624 s each on 16 vCPUs (AMD EPYC, Intel Xeon)."]}